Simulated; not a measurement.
{"material": "amorphous SiO₂/largely crystalline HfO₂ with an oxide layer of 50% Ge and 50% Sr", "family": "dipole layers between amorphous silica and largely crystalline hafnia", "design": {"dopant": "Ge", "codopant": "Sr", "share": 50}, "added_cations_1e14_per_cm2": {"Ge": 3.63, "Sr": 3.63}, "method": "Learned potentials made this structure. NEP89 quenched the two films, and PET-MAD relaxed them, and then, with every mass set to 25 u, melted the middle of the stack at 5000 K, held it at 3200 K for 4.5 ps, cooled it to 1400 K in 9 ps and then to 100 K, and relaxed it. r²SCAN at 500 eV (PAW, Γ point, dipole correction) then relaxed it for up to 12 steps, towards 0.12 eV/Å. Atoms tagged 0 stayed where the potentials put them, and those tagged 2 moved as one body. The undoped stacks' and crystalline oxides' values were calculated beforehand in the DFT code, with the same PAW files. A threshold shift is the vacuum step of a blank, which is the same stack with a layer of HfO₂, less this stack's.", "check_against_measurements": "This method missed its check: for six elements, differences between mean shifts were 0.32 V off, where 0.25 was allowed and predicting no change gives 0.44. That supports a large change's direction, and not its size. The other quantities are unchecked. No measured shift was compared for Ge. Measured with Sr alone, in other stacks: the most negative of five caps of unknown dose (Kirsch et al., Applied Physics Letters, 2008), whose shifts were 0.25 to 0.6 V in size (Sivasubramani et al., VLSI Symposium 2007).", "limits": "There is no silicon channel, gate metal or fixed charge, and the layer was put at the interface by hand. The potentials have no explicit long-range electrostatics. PET-MAD's energies favour large dipoles more than r²SCAN's do, so it probably exaggerates differences between layers. The slab's free faces can set its gap. The melt's height is fixed by an assumed volume for each oxide, which the added thickness mostly repeats.", "note": "This is one small glass. Its step scatters from glass to glass by 0.6 to 1.2 V, depending on the layer, so only the mean of many is a prediction. A state's shares are as the DFT code divides it among the atoms, and another division would give other shares.", "zero_of_the_shifts": "The blank only adds HfO₂ to HfO₂, which should shift nothing, yet its vacuum step lies 0.26 ± 0.05 V from that of the stack with no layer, for an unknown cause. So the zero of these shifts is unsure by about that much, and those from the blank were mostly more negative than the measured ones.", "threshold_shift_of_all_cells_V": {"mean": -0.64, "standard_error": 0.074, "cells": 128, "mean_from_the_stack_with_no_layer": -0.375}, "r2SCAN": {"vacuum_step_hafnia_less_silica_eV": -0.789, "slab_gap_eV": 3.79, "highest_filled_state_shares": {"O": 0.95, "Si": 0.0, "Hf": 0.04, "Ge": 0.0, "Sr": 0.01}, "lowest_empty_state_shares": {"O": 0.54, "Si": 0.06, "Hf": 0.25, "Ge": 0.05, "Sr": 0.1}, "threshold_shift_V": -0.625, "largest_force_left_eV_per_angstrom": 0.408, "dopants": {"Ge": {"effective_coordination_number": 3.95, "oxygen_bond_angstrom": 1.761, "share_of_its_oxygens_on_Si": 0.0, "share_of_its_oxygens_on_Hf": 0.88}, "Sr": {"effective_coordination_number": 4.29, "oxygen_bond_angstrom": 2.469, "share_of_its_oxygens_on_Si": 0.25, "share_of_its_oxygens_on_Hf": 0.62}}, "Si_O_Si_bridges": 48, "oxygens_on_one_Si": 1, "O_O_bonds": 0}, "structure_from_the_learned_potentials": {"cell_angstrom": [10.5, 10.5, 29.0], "elements": "O O O O O Si Si O Si Si Si O Si Si O O O Si O Si Si O O Si Si Si O O O O O Si O O O O O O O O Si O O O Si O O O O O O O O Si O O O Si Si O Si Si Si O Si O Si O O O O O Hf O O O Hf O Hf O O O O O O O Hf O O O Hf Hf O O O O Hf O O O O O O Hf Hf O Hf O Hf O O Hf O O Hf Hf O O Hf O Hf O Hf O Hf O Hf O O Hf O Hf O O Hf O O O O O O O Hf Hf O O O O O O O O Ge Sr Sr Ge O Ge Sr Sr Ge O O O", "tags": "10101100000011110010110100110001001100111010000101011100101101001011011021122222121211221221222121211111111222211122211221121112221212122121121111111111111111111111", "positions_angstrom": [[9.862, 7.474, 10.9], [6.463, 9.793, 5.214], [8.089, 6.084, 12.183], [7.145, 3.904, 5.594], [6.074, 4.652, 12.627], [9.351, 0.785, 8.988], [5.062, 9.721, 6.052], [4.737, 3.018, 6.138], [2.286, 0.317, 6.131], [1.471, 7.931, 7.4], [6.609, 5.971, 8.487], [3.157, 4.156, 7.868], [3.281, 5.865, 11.544], [9.527, 5.856, 11.403], [1.188, 8.097, 8.998], [3.38, 4.473, 12.518], [5.326, 6.929, 8.112], [5.747, 4.28, 6.329], [2.743, 7.185, 12.378], [3.699, 2.698, 7.327], [0.306, 8.644, 10.226], [4.99, 3.25, 10.761], [3.79, 0.089, 5.495], [4.841, 3.639, 12.329], [8.681, 3.822, 6.162], [6.807, 9.943, 8.481], [9.916, 9.971, 9.816], [4.052, 8.738, 10.82], [4.597, 8.189, 5.942], [6.177, 4.528, 7.88], [0.676, 4.201, 8.506], [3.954, 2.257, 10.024], [8.748, 3.639, 7.782], [8.982, 10.395, 5.274], [0.147, 5.293, 12.359], [6.917, 5.89, 10.039], [1.889, 9.407, 6.843], [8.011, 6.479, 7.766], [9.765, 2.2, 9.714], [7.71, 0.716, 8.979], [2.151, 4.288, 9.15], [4.516, 2.015, 8.546], [4.783, 6.089, 11.11], [9.978, 0.842, 7.491], [9.97, 1.032, 5.875], [5.452, 10.163, 7.591], [8.366, 7.775, 5.452], [2.453, 2.925, 10.031], [2.732, 6.909, 7.148], [1.361, 9.165, 11.373], [0.962, 0.732, 5.267], [3.322, 9.999, 12.944], [3.802, 0.926, 10.9], [2.837, 8.773, 11.919], [9.45, 2.54, 5.515], [2.49, 1.681, 7.005], [6.314, 7.717, 12.026], [7.912, 9.303, 5.792], [5.626, 8.909, 11.154], [6.478, 9.086, 9.803], [9.066, 6.73, 6.506], [6.43, 6.015, 11.601], [4.341, 6.862, 6.803], [4.889, 5.607, 5.898], [4.416, 0.618, 12.382], [9.337, 5.275, 5.824], [9.72, 3.72, 9.064], [5.796, 10.251, 12.124], [0.046, 7.358, 6.836], [2.386, 5.514, 10.205], [9.308, 4.816, 10.158], [7.828, 9.237, 7.426], [9.609, 9.363, 22.246], [1.67, 5.328, 19.753], [3.262, 7.61, 18.574], [0.222, 0.613, 21.967], [6.941, 7.612, 23.337], [5.789, 2.363, 23.777], [4.35, 2.361, 22.257], [2.981, 9.354, 23.719], [9.31, 9.556, 20.051], [0.537, 5.863, 23.782], [4.34, 0.414, 18.085], [5.79, 5.866, 23.777], [7.258, 0.346, 18.017], [8.472, 3.999, 18.56], [6.941, 4.113, 23.342], [2.98, 5.858, 23.73], [0.104, 7.578, 18.772], [0.223, 4.111, 21.97], [9.606, 2.363, 22.249], [1.787, 7.508, 19.826], [2.944, 0.611, 21.772], [5.47, 4.111, 21.961], [2.981, 2.353, 23.736], [1.61, 9.467, 20.131], [9.608, 5.863, 22.245], [4.178, 2.079, 20.15], [0.538, 2.36, 23.786], [1.861, 2.671, 18.919], [9.874, 2.386, 20.177], [5.483, 10.475, 15.59], [0.169, 4.326, 17.44], [5.759, 0.484, 19.561], [1.466, 2.033, 16.855], [6.997, 7.846, 15.122], [8.661, 4.212, 16.589], [5.471, 7.609, 21.951], [4.352, 5.859, 22.256], [2.947, 7.599, 21.771], [8.228, 2.367, 23.714], [8.644, 7.672, 19.517], [3.05, 4.708, 17.421], [4.342, 5.871, 20.21], [1.689, 7.608, 23.356], [1.688, 4.108, 23.362], [8.197, 4.113, 21.758], [7.068, 2.034, 19.92], [5.224, 7.689, 19.43], [8.197, 0.617, 21.757], [6.938, 0.614, 23.34], [9.486, 5.8, 20.196], [2.67, 0.492, 19.544], [8.228, 9.364, 23.707], [3.445, 4.109, 19.357], [9.709, 1.405, 17.592], [8.748, 0.898, 19.406], [2.945, 4.101, 21.778], [0.538, 9.361, 23.784], [4.354, 9.359, 22.248], [4.282, 9.561, 20.184], [1.69, 0.609, 23.358], [3.049, 9.174, 15.937], [0.225, 7.614, 21.962], [6.919, 4.287, 19.775], [5.79, 9.363, 23.77], [8.229, 5.867, 23.709], [8.549, 10.102, 15.433], [8.199, 7.611, 21.755], [5.363, 3.967, 18.754], [6.928, 6.37, 19.54], [5.468, 0.613, 21.955], [0.047, 4.198, 19.495], [6.838, 9.492, 16.582], [1.447, 3.717, 15.387], [1.629, 6.644, 15.956], [3.152, 1.647, 15.926], [8.432, 2.622, 15.438], [4.637, 2.126, 13.053], [6.7, 9.115, 19.834], [6.929, 5.293, 16.624], [8.31, 7.961, 17.459], [3.884, 0.115, 16.34], [8.333, 8.361, 13.248], [4.024, 7.001, 16.22], [7.783, 6.767, 16.243], [0.385, 1.186, 15.247], [9.257, 1.138, 15.872], [0.768, 8.776, 16.728], [1.109, 3.347, 13.152], [1.576, 5.049, 16.507], [5.659, 8.139, 17.518], [1.704, 0.294, 17.782], [9.223, 5.932, 15.65]]}, "structure_after_r2SCAN": {"cell_angstrom": [10.5, 10.5, 29.0], "elements": "O O O O O Si Si O Si Si Si O Si Si O O O Si O Si Si O O Si Si Si O O O O O Si O O O O O O O O Si O O O Si O O O O O O O O Si O O O Si Si O Si Si Si O Si O Si O O O O O Hf O O O Hf O Hf O O O O O O O Hf O O O Hf Hf O O O O Hf O O O O O O Hf Hf O Hf O Hf O O Hf O O Hf Hf O O Hf O Hf O Hf O Hf O Hf O O Hf O Hf O O Hf O O O O O O O Hf Hf O O O O O O O O Ge Sr Sr Ge O Ge Sr Sr Ge O O O", "tags": "10101100000011110010110100110001001100111010000101011100101101001011011021122222121211221221222121211111111222211122211221121112221212122121121111111111111111111111", "positions_angstrom": [[9.83, 7.489, 10.845], [6.463, 9.793, 5.214], [8.078, 6.066, 12.17], [7.145, 3.904, 5.594], [6.059, 4.642, 12.609], [9.348, 0.796, 8.988], [5.062, 9.721, 6.052], [4.737, 3.018, 6.138], [2.286, 0.317, 6.131], [1.471, 7.931, 7.4], [6.609, 5.971, 8.487], [3.157, 4.156, 7.868], [3.275, 5.846, 11.537], [9.528, 5.888, 11.391], [1.192, 8.1, 8.988], [3.367, 4.48, 12.53], [5.326, 6.929, 8.112], [5.747, 4.28, 6.329], [2.756, 7.182, 12.374], [3.699, 2.698, 7.327], [0.292, 8.648, 10.207], [4.947, 3.252, 10.75], [3.79, 0.089, 5.495], [4.819, 3.635, 12.319], [8.681, 3.822, 6.162], [6.807, 9.943, 8.481], [9.928, 9.984, 9.792], [4.065, 8.722, 10.786], [4.597, 8.189, 5.942], [6.177, 4.528, 7.88], [0.676, 4.201, 8.506], [3.928, 2.24, 10.021], [8.748, 3.639, 7.782], [8.982, 10.395, 5.274], [0.175, 5.404, 12.361], [6.914, 5.874, 10.032], [1.889, 9.407, 6.843], [8.011, 6.479, 7.766], [9.752, 2.208, 9.708], [7.706, 0.718, 8.971], [2.148, 4.272, 9.15], [4.516, 2.015, 8.546], [4.771, 6.071, 11.086], [9.978, 0.842, 7.491], [9.97, 1.032, 5.875], [5.452, 10.163, 7.591], [8.366, 7.775, 5.452], [2.435, 2.899, 9.995], [2.732, 6.909, 7.148], [1.371, 9.152, 11.337], [0.962, 0.732, 5.267], [3.334, 9.945, 12.936], [3.778, 0.905, 10.891], [2.845, 8.758, 11.868], [9.45, 2.54, 5.515], [2.49, 1.681, 7.005], [6.297, 7.69, 12.024], [7.912, 9.303, 5.792], [5.639, 8.898, 11.154], [6.485, 9.079, 9.798], [9.066, 6.73, 6.506], [6.416, 5.995, 11.588], [4.341, 6.862, 6.803], [4.889, 5.607, 5.898], [4.398, 0.606, 12.368], [9.337, 5.275, 5.824], [9.72, 3.726, 9.071], [5.779, 10.257, 12.1], [0.046, 7.358, 6.836], [2.387, 5.501, 10.196], [9.32, 4.822, 10.164], [7.828, 9.237, 7.426], [8.805, 10.308, 22.165], [0.838, 6.312, 19.753], [2.443, 8.669, 18.434], [-0.582, 1.558, 21.885], [6.136, 8.558, 23.256], [4.985, 3.308, 23.695], [3.546, 3.306, 22.175], [2.177, 10.299, 23.638], [8.485, 10.523, 19.946], [-0.267, 6.808, 23.701], [3.583, 1.28, 17.958], [4.986, 6.811, 23.695], [6.477, 1.303, 17.936], [7.62, 4.846, 18.46], [6.137, 5.058, 23.261], [2.176, 6.803, 23.649], [-0.663, 8.544, 18.737], [-0.582, 5.056, 21.888], [8.802, 3.308, 22.168], [1.032, 8.417, 19.758], [2.14, 1.556, 21.69], [4.665, 5.056, 21.879], [2.176, 3.298, 23.654], [0.792, 10.358, 20.196], [8.804, 6.808, 22.164], [3.293, 2.985, 20.03], [-0.267, 3.305, 23.705], [0.92, 3.864, 18.702], [9.069, 3.33, 20.097], [4.67, 11.336, 15.515], [-0.817, 5.705, 17.43], [4.954, 1.444, 19.44], [0.611, 2.914, 16.883], [6.286, 8.825, 14.993], [7.823, 5.177, 16.506], [4.667, 8.554, 21.87], [3.548, 6.804, 22.174], [2.143, 8.544, 21.689], [7.424, 3.312, 23.633], [7.858, 8.61, 19.446], [2.2, 5.911, 17.36], [3.471, 6.876, 20.104], [0.885, 8.553, 23.274], [0.883, 5.053, 23.281], [7.393, 5.058, 21.676], [6.236, 2.977, 19.86], [4.44, 8.599, 19.257], [7.393, 1.562, 21.676], [6.134, 1.559, 23.258], [8.639, 6.746, 20.115], [1.914, 1.272, 19.561], [7.424, 10.309, 23.626], [2.596, 5.124, 19.258], [8.981, 2.401, 17.51], [7.941, 1.87, 19.333], [2.14, 5.046, 21.697], [-0.266, 10.306, 23.702], [3.55, 10.304, 22.167], [3.487, 10.486, 20.097], [0.885, 1.554, 23.276], [2.12, 10.205, 15.799], [-0.579, 8.559, 21.88], [6.115, 5.213, 19.695], [4.985, 10.308, 23.688], [7.425, 6.812, 23.628], [7.832, 11.028, 15.515], [7.395, 8.556, 21.673], [4.514, 4.922, 18.723], [6.11, 7.293, 19.453], [4.663, 1.558, 21.873], [-0.777, 5.167, 19.403], [6.093, 10.426, 16.464], [0.5, 4.607, 15.562], [0.673, 7.619, 15.691], [2.311, 2.585, 15.807], [7.618, 3.559, 15.393], [4.622, 2.119, 13.019], [5.855, 10.037, 19.659], [6.057, 6.184, 16.612], [7.539, 8.852, 17.41], [3.079, 1.058, 16.234], [8.221, 8.187, 13.476], [3.084, 8.06, 16.015], [6.774, 7.728, 16.251], [-0.372, 2.061, 15.182], [8.484, 2.104, 15.787], [-0.121, 9.758, 16.712], [1.043, 3.589, 13.575], [0.671, 6.096, 16.48], [4.948, 8.886, 17.309], [0.932, 1.216, 17.817], [8.205, 6.895, 15.459]]}, "run_times": ["melt and quench of 2 cells with the learned potential PET-MAD, 64 runs (164 atoms): 3,518 to 6,139 s each on 4 vCPUs (AMD EPYC).", "r²SCAN relaxation, 128 runs (164 atoms): 112 to 991 s each on 16 vCPUs (AMD EPYC, Intel Xeon).", "HSE06 single point, 4 runs (164 atoms): 433 to 729 s each on 16 vCPUs (AMD EPYC, Intel Xeon)."]}